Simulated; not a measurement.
{"material": "ZrPt₃ on InAlP₂(001)", "family": "metallic compounds on III–V and II–VI semiconductors", "design": {"semiconductor": "InAlP2", "face": "(001)", "contact": "ZrPt3"}, "name": "ZrPt₃ on InAlP₂(001)", "semiconductor": "InAlP2", "semiconductor_face": "(001)", "contact": "ZrPt3", "contact_structure": "relaxed from COD 1522858", "contact_space_group": "Pm-3m", "spin": "none, so any magnetic order is left out", "terminating_element": null, "segregated_element": null, "method": "Periodic cells of alternating semiconductor and contact, each with two interfaces and its own orientation of the contact, which takes the strain. The learned potential PET-MAD chose each cell's endings and arrangement. Our DFT code then relaxed all but the semiconductor's middle in r²SCAN (PAW, 480 eV). A barrier joins r²SCAN's Fermi level to the bulk's HSE06 band edges through the electrostatic potential in that middle, with spin–orbit coupling in the valence edge. It and the interface energy are means of the cell's two interfaces. The interface energy is against the bulk semiconductor and the strained contact, whose strain energy is the learned potential's, at the chemical potentials given, which are in the middle of any range that is left free, and against the pure element for any added atoms. That with no reservoir has each cell at the potentials that favour it least, of those that the two crystals allow with the difference between the two mixed elements held as given. A relaxation has settled once its forces are under 0.12 eV/Å and the next step promises under 0.03 eV, or once they are under 0.35 eV/Å and two steps have gained under 0.03 eV.", "check_against_measurements": {"summary": "This method failed its comparison with measurements on such contacts. Against 47 published barriers of cleanly laid contacts on III–V crystals, nearly all pure metals and two on an antimony-covered face, it was 0.30 eV off (root mean square), and 0.19 eV too low on average. The difference between two contacts on one crystal was 0.22 eV off, which is worse than the 0.17 eV of predicting none, though the difference between two semiconductors under one metal did beat that. These compounds, the ordered alloys and interface energies are unchecked. So these values are this method's, and aren't known to be a real contact's.", "properties": {}}, "notes": ["every interface is clean and at 0 K; the search lets the outer 3 to 4 Å of each crystal mix, which for a reactive metal can take up most or all of the contact, as that may be only 11 Å thick", "the search is short and can miss the lowest arrangement, and the barriers have no image lowering or band bending", "the k-mesh is shifted to leave out the zone's centre, so states at a band's very edge aren't sampled; a negative barrier means that the Fermi level lies in the band, and its size is rough", "VASP supplied the band edges' small steps from the k-mesh to the true extrema, and the spin–orbit shift", "the two mixed elements' chemical potentials differ as the energies of formation of InP and AlP do, or as nearly as the contact allows", "InAlP₂ is an ordered crystal, which stands for the alloy with equal parts"], "caution": "Some of these results are doubtful; see the notes after them.", "electron_barrier_eV": 1.04, "hole_barrier_eV": 1.2, "hse06_band_gap_eV": 2.23, "interface_energy_J_per_m2": 0.8, "interface_energy_with_no_reservoir_J_per_m2": 1.25, "values_are": "means over the cells", "cells_without_a_result": 0, "barrier_standard_error_eV": 0.16, "barrier_standard_error_is": "from the difference between a cell's two interfaces", "chemical_potentials_against_the_elements_eV": {"In": -0.36, "Al": -1.1, "P": -0.36, "Zr": -2.22, "Pt": -0.74}, "cells": [{"contact_face": "(100)", "contact_strains_percent": [-0.2, -0.2], "area_angstrom2": 64.4, "formula": "Al16In16P36Pt40Zr12", "electron_barrier_eV": 0.88, "hole_barrier_eV": 1.35, "interface_energy_J_per_m2": 0.59, "rough_electron_barriers_at_the_semiconductors_upper_and_lower_faces_from_the_field_in_its_middle_eV": [1.19, 0.57], "k_mesh": [4, 4, 1], "largest_force_eV_per_angstrom": 0.085, "relaxation_settled": true, "thickest_mixed_layer_angstrom": 0.0, "contact_atoms": 52, "contact_atoms_over_3.6_angstrom_from_the_semiconductors": 32, "structure_from_the_learned_potential": {"lattice_angstrom": [[8.024, 0.0, 0.0], [0.0, 8.024, 0.0], [-4.021, -0.015, 37.484]], "species": ["Zr", "Zr", "Zr", "Zr", "Pt", "Pt", "Pt", "Pt", "Pt", "Pt", "Pt", "Pt", "Pt", "Pt", "Pt", "Pt", "P", "P", "P", "P", "In", "In", "In", "In", "P", "P", "P", "P", "Al", "Al", "Al", "Al", "P", "P", "P", "P", "In", "In", "In", "In", "P", "P", "P", "P", "Al", "Al", "Al", "Al", "P", "P", "P", "P", "In", "In", "In", "In", "P", "P", "P", "P", "Al", "Al", "Al", "Al", "P", "P", "P", "P", "In", "In", "In", "In", "P", "P", "P", "P", "Al", "Al", "Al", "Al", "P", "P", "P", "P", "Pt", "Pt", "Pt", "Pt", "Pt", "Pt", "Pt", "Pt", "Zr", "Zr", "Zr", "Zr", "Pt", "Pt", "Pt", "Pt", "Pt", "Pt", "Pt", "Pt", "Pt", "Pt", "Pt", "Pt", "Zr", "Zr", "Zr", "Zr", "Pt", "Pt", "Pt", "Pt", "Pt", "Pt", "Pt", "Pt"], "cartesian_positions_angstrom": [[4.016, 6.018, -14.928], [8.028, 6.018, -14.928], [8.027, 2.006, -14.927], [4.016, 2.006, -14.927], [6.023, 8.024, -14.965], [6.023, 4.012, -14.965], [2.011, 8.024, -14.965], [2.011, 4.012, -14.965], [6.022, 6.019, -12.957], [2.01, 6.019, -12.957], [2.01, 2.007, -12.956], [6.022, 2.007, -12.956], [8.027, 4.01, -12.841], [4.015, 8.022, -12.841], [8.027, 8.022, -12.841], [4.015, 4.01, -12.841], [2.011, 4.016, -11.557], [2.011, 8.028, -11.557], [6.023, 4.017, -11.557], [6.023, 8.027, -11.557], [6.021, 2.013, -9.853], [2.009, 2.013, -9.853], [2.009, 6.025, -9.853], [6.021, 6.025, -9.852], [0.004, 2.013, -8.292], [4.016, 2.013, -8.291], [4.016, 6.024, -8.291], [0.004, 6.024, -8.291], [8.028, 8.031, -6.99], [4.016, 8.031, -6.99], [8.028, 4.019, -6.99], [4.016, 4.019, -6.99], [6.022, 0.0, -5.71], [6.022, 4.012, -5.71], [2.01, 0.0, -5.71], [2.01, 4.012, -5.71], [6.018, 6.018, -4.14], [6.018, 2.006, -4.14], [2.006, 6.018, -4.14], [2.006, 2.006, -4.14], [0.0, 6.018, -2.588], [0.0, 2.006, -2.588], [4.012, 6.018, -2.588], [4.012, 2.006, -2.588], [0.0, 0.0, -1.294], [8.024, 4.012, -1.294], [4.012, 8.024, -1.294], [4.012, 4.012, -1.294], [6.018, 0.0, 0.0], [6.018, 4.012, 0.0], [2.006, 0.0, 0.0], [2.006, 4.012, 0.0], [6.018, 6.018, 1.552], [6.018, 2.006, 1.552], [2.006, 6.018, 1.552], [2.006, 2.006, 1.552], [0.0, 6.018, 3.104], [0.0, 2.006, 3.104], [4.012, 6.018, 3.104], [4.012, 2.006, 3.104], [0.0, 0.0, 4.398], [8.024, 4.012, 4.398], [4.012, 8.024, 4.398], [4.012, 4.012, 4.398], [6.018, -0.007, 5.689], [6.018, 4.005, 5.687], [2.006, -0.007, 5.689], [2.006, 4.005, 5.687], [6.014, 6.01, 7.253], [2.003, 6.01, 7.253], [6.014, 2.0, 7.253], [2.003, 2.0, 7.253], [8.021, 6.006, 8.797], [4.009, 1.992, 8.797], [4.009, 6.006, 8.797], [8.021, 1.992, 8.797], [8.02, 8.01, 10.108], [4.008, 8.01, 10.108], [8.02, 3.998, 10.106], [4.008, 3.998, 10.106], [6.014, 3.999, 11.405], [2.002, 3.999, 11.405], [6.014, 8.011, 11.405], [2.002, 8.011, 11.405], [6.015, 1.992, 12.604], [2.003, 6.004, 12.604], [2.003, 1.992, 12.604], [6.015, 6.004, 12.604], [6.013, 3.997, 14.51], [2.002, 3.997, 14.51], [6.013, 8.008, 14.51], [2.002, 8.008, 14.51], [4.009, 1.988, 14.432], [-0.003, 5.999, 14.432], [4.009, 5.999, 14.432], [-0.003, 1.988, 14.432], [6.015, 1.991, 16.487], [6.015, 6.003, 16.487], [2.003, 1.991, 16.487], [2.003, 6.003, 16.487], [4.01, 3.995, 16.472], [4.01, 8.007, 16.472], [-0.002, 3.995, 16.472], [-0.002, 8.007, 16.472], [6.014, 3.996, 18.512], [6.014, 8.008, 18.512], [2.002, 3.996, 18.512], [2.002, 8.008, 18.512], [4.007, 1.99, 18.508], [4.007, 6.002, 18.508], [-0.005, 1.99, 18.508], [-0.005, 6.002, 18.508], [6.014, 1.992, 20.528], [6.014, 6.004, 20.528], [2.002, 1.992, 20.528], [2.002, 6.004, 20.528], [4.009, 3.996, 20.526], [4.009, 8.007, 20.526], [-0.003, 3.996, 20.526], [-0.003, 8.007, 20.526]]}, "structure_relaxed_in_r2scan": {"lattice_angstrom": [[8.024, 0.0, 0.0], [0.0, 8.024, 0.0], [-4.012, -0.013, 37.506]], "species": ["Zr", "Zr", "Zr", "Zr", "Pt", "Pt", "Pt", "Pt", "Pt", "Pt", "Pt", "Pt", "Pt", "Pt", "Pt", "Pt", "P", "P", "P", "P", "In", "In", "In", "In", "P", "P", "P", "P", "Al", "Al", "Al", "Al", "P", "P", "P", "P", "In", "In", "In", "In", "P", "P", "P", "P", "Al", "Al", "Al", "Al", "P", "P", "P", "P", "In", "In", "In", "In", "P", "P", "P", "P", "Al", "Al", "Al", "Al", "P", "P", "P", "P", "In", "In", "In", "In", "P", "P", "P", "P", "Al", "Al", "Al", "Al", "P", "P", "P", "P", "Pt", "Pt", "Pt", "Pt", "Pt", "Pt", "Pt", "Pt", "Zr", "Zr", "Zr", "Zr", "Pt", "Pt", "Pt", "Pt", "Pt", "Pt", "Pt", "Pt", "Pt", "Pt", "Pt", "Pt", "Zr", "Zr", "Zr", "Zr", "Pt", "Pt", "Pt", "Pt", "Pt", "Pt", "Pt", "Pt"], "cartesian_positions_angstrom": [[4.012, 6.018, -14.886], [8.024, 6.018, -14.886], [8.024, 2.006, -14.886], [4.012, 2.006, -14.886], [6.018, 8.024, -14.955], [6.018, 4.012, -14.955], [2.006, 8.024, -14.955], [2.006, 4.012, -14.955], [6.018, 6.018, -12.972], [2.006, 6.018, -12.972], [2.006, 2.006, -12.972], [6.018, 2.006, -12.972], [8.023, 4.012, -12.827], [4.012, 8.024, -12.827], [8.023, 8.024, -12.827], [4.012, 4.012, -12.827], [2.006, 4.013, -11.507], [2.006, 8.024, -11.507], [6.018, 4.013, -11.507], [6.018, 8.024, -11.507], [6.017, 2.007, -9.858], [2.006, 2.007, -9.858], [2.006, 6.019, -9.858], [6.017, 6.019, -9.858], [-0.0, 2.006, -8.316], [4.011, 2.006, -8.316], [4.012, 6.018, -8.316], [-0.0, 6.018, -8.316], [8.024, 8.024, -7.003], [4.012, 8.024, -7.003], [8.024, 4.012, -7.003], [4.012, 4.012, -7.003], [6.018, 0.0, -5.706], [6.018, 4.012, -5.706], [2.006, 0.0, -5.706], [2.006, 4.012, -5.706], [6.018, 6.018, -4.14], [6.018, 2.006, -4.14], [2.006, 6.018, -4.14], [2.006, 2.006, -4.14], [0.0, 6.018, -2.588], [0.0, 2.006, -2.588], [4.012, 6.018, -2.588], [4.012, 2.006, -2.588], [0.0, 0.0, -1.294], [8.024, 4.012, -1.294], [4.012, 8.024, -1.294], [4.012, 4.012, -1.294], [6.018, 0.0, 0.0], [6.018, 4.012, 0.0], [2.006, 0.0, 0.0], [2.006, 4.012, 0.0], [6.018, 6.018, 1.552], [6.018, 2.006, 1.552], [2.006, 6.018, 1.552], [2.006, 2.006, 1.552], [0.0, 6.018, 3.104], [0.0, 2.006, 3.104], [4.012, 6.018, 3.104], [4.012, 2.006, 3.104], [0.0, 0.0, 4.398], [8.024, 4.012, 4.398], [4.012, 8.024, 4.398], [4.012, 4.012, 4.398], [6.018, -0.002, 5.689], [6.018, 4.009, 5.69], [2.006, -0.002, 5.689], [2.006, 4.009, 5.69], [6.018, 6.015, 7.245], [2.006, 6.015, 7.245], [6.018, 2.002, 7.245], [2.006, 2.002, 7.245], [8.024, 6.01, 8.786], [4.012, 1.999, 8.786], [4.012, 6.01, 8.786], [8.024, 1.999, 8.786], [8.024, 8.016, 10.087], [4.012, 8.016, 10.087], [8.024, 4.004, 10.087], [4.012, 4.004, 10.087], [6.018, 4.001, 11.384], [2.006, 4.001, 11.384], [6.018, 8.013, 11.384], [2.006, 8.013, 11.384], [6.018, 1.995, 12.609], [2.006, 6.007, 12.609], [2.006, 1.995, 12.609], [6.018, 6.007, 12.609], [6.017, 4.0, 14.573], [2.006, 4.0, 14.573], [6.017, 8.012, 14.573], [2.006, 8.012, 14.573], [4.012, 1.994, 14.42], [-0.0, 6.006, 14.42], [4.012, 6.006, 14.42], [-0.0, 1.994, 14.42], [6.017, 1.994, 16.532], [6.017, 6.006, 16.532], [2.006, 1.994, 16.532], [2.006, 6.006, 16.532], [4.012, 4.0, 16.539], [4.012, 8.011, 16.539], [-0.0, 4.0, 16.539], [-0.0, 8.011, 16.539], [6.017, 3.999, 18.558], [6.017, 8.011, 18.558], [2.006, 3.999, 18.558], [2.006, 8.011, 18.558], [4.012, 1.993, 18.534], [4.012, 6.005, 18.534], [-0.0, 1.993, 18.533], [-0.0, 6.005, 18.534], [6.017, 1.993, 20.563], [6.017, 6.005, 20.563], [2.006, 1.993, 20.563], [2.006, 6.005, 20.563], [4.012, 3.999, 20.572], [4.012, 8.011, 20.572], [-0.0, 3.999, 20.572], [-0.0, 8.011, 20.572]]}}, {"contact_face": "(100)", "contact_strains_percent": [-0.2, -0.2], "area_angstrom2": 80.5, "formula": "Al20In20P44Pt48Zr15", "electron_barrier_eV": 1.19, "hole_barrier_eV": 1.04, "interface_energy_J_per_m2": 1.0, "rough_electron_barriers_at_the_semiconductors_upper_and_lower_faces_from_the_field_in_its_middle_eV": [1.13, 1.26], "k_mesh": [4, 4, 1], "largest_force_eV_per_angstrom": 0.115, "relaxation_settled": true, "thickest_mixed_layer_angstrom": 1.9, "contact_atoms": 63, "contact_atoms_over_3.6_angstrom_from_the_semiconductors": 30, "structure_from_the_learned_potential": {"lattice_angstrom": [[4.012, 8.024, 0.0], [-8.024, 4.012, 0.0], [-3.954, -2.348, 36.464]], "species": ["Zr", "Zr", "Zr", "Zr", "Zr", "Pt", "Pt", "Pt", "Pt", "Pt", "Pt", "P", "Pt", "P", "P", "P", "Pt", "Pt", "Pt", "P", "In", "In", "In", "In", "In", "P", "P", "P", "P", "P", "Al", "Al", "Al", "Al", "Al", "P", "P", "P", "P", "P", "In", "In", "In", "In", "In", "P", "P", "P", "P", "P", "Al", "Al", "Al", "Al", "Al", "P", "P", "P", "P", "P", "In", "In", "In", "In", "In", "P", "P", "P", "P", "P", "Al", "Al", "Al", "Al", "Al", "P", "P", "P", "P", "P", "In", "In", "In", "In", "In", "P", "P", "P", "P", "P", "Al", "Al", "Al", "Pt", "Al", "Pt", "Pt", "Pt", "Pt", "Pt", "Al", "P", "P", "P", "P", "Pt", "Pt", "Pt", "Pt", "Pt", "Pt", "Zr", "Zr", "Pt", "Zr", "Zr", "Zr", "Pt", "Pt", "Pt", "Pt", "Pt", "Pt", "Pt", "Pt", "Pt", "Pt", "Pt", "Pt", "Pt", "Pt", "Pt", "Zr", "Zr", "Zr", "Zr", "Zr", "Pt", "Pt", "Pt", "Pt", "Pt", "Pt", "Pt", "Pt", "Pt", "Pt"], "cartesian_positions_angstrom": [[-3.554, 9.24, -14.124], [-4.121, 3.656, -14.073], [2.242, 8.209, -14.109], [-6.438, 6.918, -14.015], [-0.765, 5.915, -14.025], [-0.592, 8.76, -14.213], [-6.961, 4.013, -14.214], [-1.33, 3.135, -14.176], [-3.642, 6.43, -14.121], [1.994, 5.696, -12.382], [-1.819, 10.331, -12.233], [0.023, 4.049, -12.124], [-2.958, 1.754, -12.212], [0.282, 7.589, -12.115], [-4.006, 11.267, -12.114], [-4.585, 7.64, -12.101], [-0.072, 1.62, -12.094], [-2.167, 7.554, -11.932], [-2.277, 4.466, -11.807], [-4.561, 4.14, -11.507], [-5.998, 5.912, -10.282], [-1.902, 2.336, -9.876], [1.989, 5.893, -9.758], [-1.953, 9.431, -9.788], [-2.092, 6.061, -9.708], [0.121, 2.068, -8.37], [-3.958, 1.983, -8.304], [-4.175, 6.062, -8.3], [-3.972, 10.003, -8.286], [-0.016, 6.035, -8.221], [0.032, 0.046, -7.055], [-4.062, 4.027, -7.04], [0.009, 3.999, -6.969], [0.059, 8.063, -6.95], [-4.047, 8.012, -6.96], [-6.03, 4.009, -5.702], [1.992, 4.018, -5.66], [2.068, 8.024, -5.697], [-2.034, 4.008, -5.725], [-1.996, 8.023, -5.706], [-2.006, 10.03, -4.14], [-6.018, 6.018, -4.14], [2.006, 6.018, -4.14], [-2.006, 2.006, -4.14], [-2.006, 6.018, -4.14], [0.0, 10.03, -2.588], [-4.012, 6.018, -2.588], [-4.012, 10.03, -2.588], [0.0, 2.006, -2.588], [0.0, 6.018, -2.588], [-4.012, 4.012, -1.294], [-4.012, 8.024, -1.294], [0.0, 0.0, -1.294], [0.0, 4.012, -1.294], [0.0, 8.024, -1.294], [-6.018, 4.012, 0.0], [2.006, 4.012, 0.0], [2.006, 8.024, 0.0], [-2.006, 4.012, 0.0], [-2.006, 8.024, 0.0], [-2.006, 10.03, 1.552], [-6.018, 6.018, 1.552], [2.006, 6.018, 1.552], [-2.006, 2.006, 1.552], [-2.006, 6.018, 1.552], [0.0, 10.03, 3.104], [-4.012, 6.018, 3.104], [-4.012, 10.03, 3.104], [0.0, 2.006, 3.104], [0.0, 6.018, 3.104], [-4.012, 4.012, 4.398], [-4.012, 8.024, 4.398], [0.0, 0.0, 4.398], [0.0, 4.012, 4.398], [0.0, 8.024, 4.398], [-6.004, 4.022, 5.655], [1.986, 4.068, 5.69], [1.999, 8.029, 5.752], [-2.003, 3.942, 5.709], [-1.998, 7.979, 5.668], [-5.998, 6.046, 7.167], [-1.868, 10.012, 7.158], [-2.011, 5.96, 7.226], [1.917, 6.023, 7.344], [-2.018, 1.99, 7.373], [-3.925, 9.994, 8.616], [-4.041, 5.991, 8.745], [0.108, 2.082, 8.855], [-0.022, 9.936, 8.934], [-0.158, 6.15, 8.955], [-7.72, 3.944, 9.87], [-3.639, 8.033, 9.97], [-4.368, 3.989, 10.053], [-0.549, 8.084, 10.343], [0.678, 3.997, 10.377], [-1.234, 5.397, 11.054], [1.946, 8.728, 11.481], [-6.157, 3.613, 11.766], [-5.288, 8.754, 11.717], [0.392, 1.933, 11.81], [0.837, 6.419, 11.924], [-1.701, 3.186, 12.042], [-1.311, 9.459, 12.09], [-4.502, 11.066, 12.098], [-5.388, 6.463, 12.204], [-3.656, 4.85, 12.247], [-2.768, 7.684, 12.284], [-7.692, 3.961, 14.233], [-2.108, 3.295, 14.343], [1.133, 5.717, 14.323], [-1.218, 8.834, 14.364], [-1.556, 5.984, 14.114], [1.542, 8.526, 14.133], [-4.483, 6.46, 14.372], [-4.068, 9.239, 14.277], [0.719, 2.959, 14.27], [-4.909, 3.584, 14.338], [-3.273, 4.858, 16.316], [-5.672, 8.084, 16.276], [-0.058, 7.244, 16.301], [-2.491, 10.45, 16.318], [-0.867, 1.637, 16.21], [-0.465, 4.458, 16.322], [-2.857, 7.638, 16.285], [2.748, 6.891, 16.274], [-3.668, 2.024, 16.298], [-6.12, 5.243, 16.228], [-2.083, 3.219, 18.322], [-4.49, 6.462, 18.303], [1.165, 5.654, 18.319], [-1.272, 8.864, 18.333], [-7.688, 4.043, 18.304], [-1.667, 6.077, 18.324], [-4.075, 9.263, 18.341], [1.536, 8.438, 18.314], [-4.882, 3.647, 18.314], [0.745, 2.83, 18.312], [-3.283, 4.811, 20.339], [-5.704, 8.059, 20.34], [-0.065, 7.252, 20.338], [-2.434, 10.483, 20.37], [-0.873, 1.64, 20.32], [-0.494, 4.425, 20.288], [-2.875, 7.63, 20.347], [2.763, 6.897, 20.395], [-3.643, 2.023, 20.375], [-6.079, 5.249, 20.314]]}, "structure_relaxed_in_r2scan": {"lattice_angstrom": [[4.012, 8.024, 0.0], [-8.024, 4.012, 0.0], [-3.951, -2.358, 36.487]], "species": ["Zr", "Zr", "Zr", "Zr", "Zr", "Pt", "Pt", "Pt", "Pt", "Pt", "Pt", "P", "Pt", "P", "P", "P", "Pt", "Pt", "Pt", "P", "In", "In", "In", "In", "In", "P", "P", "P", "P", "P", "Al", "Al", "Al", "Al", "Al", "P", "P", "P", "P", "P", "In", "In", "In", "In", "In", "P", "P", "P", "P", "P", "Al", "Al", "Al", "Al", "Al", "P", "P", "P", "P", "P", "In", "In", "In", "In", "In", "P", "P", "P", "P", "P", "Al", "Al", "Al", "Al", "Al", "P", "P", "P", "P", "P", "In", "In", "In", "In", "In", "P", "P", "P", "P", "P", "Al", "Al", "Al", "Pt", "Al", "Pt", "Pt", "Pt", "Pt", "Pt", "Al", "P", "P", "P", "P", "Pt", "Pt", "Pt", "Pt", "Pt", "Pt", "Zr", "Zr", "Pt", "Zr", "Zr", "Zr", "Pt", "Pt", "Pt", "Pt", "Pt", "Pt", "Pt", "Pt", "Pt", "Pt", "Pt", "Pt", "Pt", "Pt", "Pt", "Zr", "Zr", "Zr", "Zr", "Zr", "Pt", "Pt", "Pt", "Pt", "Pt", "Pt", "Pt", "Pt", "Pt", "Pt"], "cartesian_positions_angstrom": [[-3.635, 9.237, -14.089], [-4.121, 3.712, -13.994], [2.238, 8.224, -14.112], [-6.457, 6.866, -14.054], [-0.776, 5.938, -14.033], [-0.596, 8.774, -14.223], [-6.965, 4.033, -14.253], [-1.32, 3.154, -14.191], [-3.633, 6.447, -14.182], [1.978, 5.691, -12.35], [-1.879, 10.309, -12.29], [0.07, 4.063, -12.13], [-2.99, 1.76, -12.232], [0.293, 7.58, -12.082], [-4.015, 11.273, -12.127], [-4.593, 7.602, -12.121], [-0.093, 1.608, -12.16], [-2.152, 7.521, -11.982], [-2.209, 4.421, -11.78], [-4.528, 4.073, -11.47], [-5.984, 5.866, -10.283], [-1.898, 2.279, -9.873], [1.964, 5.854, -9.714], [-1.934, 9.482, -9.808], [-2.084, 6.056, -9.709], [0.13, 2.057, -8.369], [-3.949, 1.977, -8.291], [-4.171, 6.076, -8.303], [-3.962, 10.009, -8.293], [-0.033, 6.032, -8.19], [0.032, 0.042, -7.047], [-4.057, 4.036, -7.04], [0.002, 3.989, -6.959], [0.053, 8.058, -6.932], [-4.036, 8.022, -6.96], [-6.025, 4.014, -5.699], [1.996, 4.019, -5.661], [2.068, 8.024, -5.689], [-2.04, 4.006, -5.714], [-1.999, 8.027, -5.691], [-2.006, 10.03, -4.14], [-6.018, 6.018, -4.14], [2.006, 6.018, -4.14], [-2.006, 2.006, -4.14], [-2.006, 6.018, -4.14], [0.0, 10.03, -2.588], [-4.012, 6.018, -2.588], [-4.012, 10.03, -2.588], [0.0, 2.006, -2.588], [0.0, 6.018, -2.588], [-4.012, 4.012, -1.294], [-4.012, 8.024, -1.294], [0.0, 0.0, -1.294], [0.0, 4.012, -1.294], [0.0, 8.024, -1.294], [-6.018, 4.012, 0.0], [2.006, 4.012, 0.0], [2.006, 8.024, 0.0], [-2.006, 4.012, 0.0], [-2.006, 8.024, 0.0], [-2.006, 10.03, 1.552], [-6.018, 6.018, 1.552], [2.006, 6.018, 1.552], [-2.006, 2.006, 1.552], [-2.006, 6.018, 1.552], [0.0, 10.03, 3.104], [-4.012, 6.018, 3.104], [-4.012, 10.03, 3.104], [0.0, 2.006, 3.104], [0.0, 6.018, 3.104], [-4.012, 4.012, 4.398], [-4.012, 8.024, 4.398], [0.0, 0.0, 4.398], [0.0, 4.012, 4.398], [0.0, 8.024, 4.398], [-6.004, 4.007, 5.658], [1.986, 4.078, 5.687], [2.002, 8.042, 5.739], [-2.003, 3.972, 5.707], [-1.993, 7.983, 5.692], [-5.991, 6.044, 7.136], [-1.87, 10.015, 7.187], [-1.991, 5.964, 7.254], [1.923, 6.043, 7.321], [-2.01, 2.014, 7.34], [-3.941, 10.021, 8.639], [-4.047, 5.996, 8.742], [0.114, 2.105, 8.811], [0.017, 9.939, 8.925], [-0.112, 6.136, 8.975], [-7.738, 3.991, 9.867], [-3.768, 8.033, 9.956], [-4.361, 3.976, 10.035], [-0.423, 8.088, 10.352], [0.67, 4.038, 10.319], [-1.231, 5.438, 11.098], [2.054, 8.72, 11.508], [-6.17, 3.568, 11.774], [-5.315, 8.783, 11.716], [0.477, 1.968, 11.73], [0.833, 6.444, 11.954], [-1.61, 3.201, 12.044], [-1.344, 9.401, 12.053], [-4.465, 11.077, 12.134], [-5.363, 6.492, 12.244], [-3.692, 4.875, 12.204], [-2.821, 7.685, 12.27], [-7.702, 3.921, 14.258], [-2.099, 3.264, 14.34], [1.111, 5.708, 14.341], [-1.223, 8.81, 14.325], [-1.602, 5.949, 14.121], [1.521, 8.509, 14.169], [-4.504, 6.453, 14.409], [-4.118, 9.228, 14.294], [0.687, 2.944, 14.228], [-4.909, 3.579, 14.312], [-3.286, 4.844, 16.309], [-5.692, 8.079, 16.299], [-0.078, 7.256, 16.318], [-2.492, 10.424, 16.326], [-0.871, 1.628, 16.257], [-0.478, 4.456, 16.343], [-2.866, 7.639, 16.285], [2.726, 6.873, 16.305], [-3.677, 2.025, 16.285], [-6.135, 5.223, 16.249], [-2.104, 3.223, 18.314], [-4.497, 6.459, 18.307], [1.154, 5.661, 18.33], [-1.278, 8.854, 18.334], [-7.694, 4.034, 18.315], [-1.691, 6.071, 18.338], [-4.083, 9.249, 18.361], [1.531, 8.446, 18.331], [-4.902, 3.639, 18.324], [0.744, 2.832, 18.323], [-3.291, 4.806, 20.325], [-5.706, 8.049, 20.347], [-0.078, 7.255, 20.33], [-2.445, 10.479, 20.365], [-0.888, 1.649, 20.305], [-0.503, 4.426, 20.273], [-2.883, 7.631, 20.348], [2.751, 6.884, 20.375], [-3.653, 2.029, 20.364], [-6.081, 5.25, 20.301]]}}], "notes_on_the_results": {"notes": ["in cells 1 and 2 the two interfaces together are rich in the semiconductor's anions, as the search could choose among a face's endings and add atoms; a real contact with fewer to draw on could have another barrier", "in 1 of its 2 cells the two crystals have mixed, so the interface isn't abrupt: the barrier there is that of the mixed layer found, and not of the contact's own crystal and face, and the interface energy includes the heat of that reaction, as far as this thin cell and short search let it go", "the search could add or remove atoms at the chemical potentials given, as if from a reservoir, and the interface energy includes what that gained; had the two crystals been their only source, with pure elements left over or the alloy's proportions shifted, the same cells would give 1.25 J/m², or less if those elements reacted in turn", "along (001) this ordered alloy is a stack of pure planes, and the search tried only three of each face's four endings, so which parent compound's layer meets the contact, and a surplus of up to a plane, may come from that limit or from only a slight preference"]}, "run_times": ["structure search with the learned potential PET-MAD, 3 runs (120 to 147 atoms): 439 to 876 s each on 16 vCPUs (AMD EPYC, Intel Xeon).", "r²SCAN relaxation in our DFT code, 2 runs (120 to 147 atoms): 93 to 274 s each on 16 vCPUs (AMD EPYC).", "r²SCAN single point in our DFT code (120 atoms): 365 s on 16 vCPUs (AMD EPYC).", "r²SCAN single point in our DFT code (147 atoms): 257 s on 16 vCPUs (AMD EPYC)."]}